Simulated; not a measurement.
{"formula": "YSBr", "space_group": "Pmmn", "property": "electric field gradients and quadrupole couplings", "method": {"name": "r²SCAN+rVV10", "program": "dft", "known_error": "In our tests on 74 crystals, 83 quadrupole couplings of various elements lay typically 10% from the measured ones, and within 25% four times in five, though small ones can be far off."}, "notes": ["The gradients are for atoms at rest. Vzz is the tensor's principal value of largest size. A coupling is the size of eQVzz/h, for the isotope's tabulated quadrupole moment Q (Stone, IAEA, INDC(NDS)-0833, 2021).", "The remaining notes are on the crystal's structure and ground state.", "The gap in r²SCAN+rVV10 is typically 20 to 30% too narrow, by our tests."], "caution": "Some of these results are doubtful; see the notes after them.", "values": {"sites": {"Y": {"Vzz_1e21_V_per_m2": -1.34, "asymmetry": 0.88}, "S": {"Vzz_1e21_V_per_m2": 0.76, "asymmetry": 0.84, "isotope": "33S", "quadrupole_coupling_size_MHz": 1.28, "highest_NQR_line_MHz": 0.71}, "Br": {"Vzz_1e21_V_per_m2": -8.34, "asymmetry": 0.34, "Vzz_axis": "along b", "isotope": "79Br", "quadrupole_coupling_size_MHz": 62.2, "highest_NQR_line_MHz": 31.7}}}, "structure": {"origin_choice": 2, "cell": {"a": 4.062, "b": 5.362, "c": 8.009}, "sites": [["Y", "2a", 0.25, 0.25, 0.1416], ["S", "2b", 0.25, 0.75, 0.0882], ["Br", "2b", 0.25, 0.75, 0.6163]], "relaxed_in": "r²SCAN+rVV10", "starting_structure": "a calculated one, made by putting other elements into a structure from the Materials Project or the Crystallography Open Database and relaxing it with the learned potential PET-OMat"}, "ground_state": {"method": "r²SCAN+rVV10", "program": "dft", "energy_above_hull_meV_per_atom": 0, "magnetic_order": "none"}, "notes_on_the_results": {"notes": ["By Löwdin's projections, Br's p orbital along the axis of Vzz holds 1.86 electrons, and the two across it 1.77 each on average. These counts move charge from anions to cations, so they compare only between sites with like neighbours, and to about 0.03 electron. In our tests an imbalance of under 0.2 electron followed the gradient poorly.", "Where the asymmetry is near 1, Vzz's sign and axis say little.", "The remaining notes are on the crystal's structure and ground state.", "The crystal's relaxation moved far from the starting structure."]}, "run_times": {"this_property": ["r²SCAN+rVV10 single point with electric field gradients (6 atoms, 210 k-points): 13 s on 4 vCPUs (Intel Xeon).", "r²SCAN+rVV10 single point (6 atoms, 210 k-points): 17 s on 4 vCPUs (Intel Xeon).", "Together these used 2.0 vCPU-minutes."]}}